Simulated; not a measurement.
{"formula": "Sc6AuC4", "space_group": "Cmcm", "property": "Mössbauer parameters", "of": {"nucleus": "197Au"}, "method": {"name": "r²SCAN", "program": "dft", "known_error": "Those of linear gold(I) were 11 to 38% too small, and those of square-planar gold(III) up to 1.9 mm/s off, most of all where the measured one is near zero."}, "notes": ["Spin–orbit coupling is left out, which can move the gradients at and beside Au. In our tests it moved some heavy elements' by next to nothing, and Bi's in Bi₂Se₃ by over half.", "The line was fitted to shifts from −1.47 to +2.45 mm/s, so one outside that range may be further off."], "values": {"sites": {"Au": {"isomer_shift_mm_per_s": null, "quadrupole_splitting_mm_per_s": 3.07, "Vzz_1e21_V_per_m2": 26.5, "asymmetry": 0.76, "Vzz_axis": "along c"}}}, "structure": {"cell": {"a": 3.438, "b": 11.165, "c": 17.611}, "sites": [["Sc", "4a", 0, 0, 0], ["Sc", "4c", 0, 0.1619, 0.25], ["Sc", "8f", 0, 0.2703, 0.5747], ["Sc", "8f", 0, 0.4701, 0.1437], ["Au", "4c", 0, 0.8567, 0.25], ["C", "8f", 0, 0.0938, 0.1315], ["C", "8f", 0, 0.3626, 0.0408]], "relaxed_in": "r²SCAN", "starting_structure": "a calculated one from the Alexandria database"}, "ground_state": {"method": "r²SCAN", "program": "dft", "energy_above_hull_meV_per_atom": 64, "magnetic_order": "none"}, "notes_on_the_results": {"notes": ["The parameters are for atoms at rest. Velocities are for the γ ray of 77.3 keV. The splitting has the sign of eQVzz, for the ground level's tabulated quadrupole moment Q of +547 mb (Stone, IAEA, INDC(NDS)-0833, 2021).", "At Au the isomer shift comes out as +8.27 mm/s.", "At Au, a coarser mesh of k-points changes the quadrupole splitting by 0.17 mm/s.", "By Löwdin's projections in the DFT code, Au's d orbitals hold 9.64 electrons, and dxy + dx²−y² − (dxz + dyz)/2 − dz² is −0.02, with z along the axis of Vzz. These counts move charge from anions to cations, so they compare only between sites with like neighbours, and to about 0.03 electron. A positive imbalance makes Vzz more positive, but uneven p orbitals, which aren't counted, often outweigh it.", "The isomer shift is against a source in Pt, from the density at the nucleus by a straight line that is fitted to the measured shifts of 12 sites. It misses those by nearly a fifth of their range, so the shift isn't given as a value."]}, "run_times": {"this_property": ["r²SCAN single point with electric field gradients (22 atoms, 588 k-points): 3.8 min on 4 vCPUs (Intel Xeon).", "r²SCAN single point with electric field gradients on a coarser k-mesh as a check (22 atoms, 300 k-points): 2.3 min on 4 vCPUs (Intel Xeon).", "r²SCAN single point (22 atoms, 300 k-points): 29 s on 16 vCPUs (AMD EPYC).", "Together these used 32 vCPU-minutes."]}}